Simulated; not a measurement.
{"formula": "Ba2GaSn3", "space_group": "Cm", "property": "surface energy and work function", "of": {"face": "(2 0 -1)", "terminations": ["Sn, with Ba at 0.20 Å and Ga at 0.42 Å beneath it as cut", "Sn, with Ba at 0.20 Å and Sn at 0.66 Å beneath it as cut"]}, "method": {"name": "r²SCAN on a slab", "program": "dft", "known_error": "In our r²SCAN tests, work functions were 0.2 eV too low on average and up to 0.7 (37 faces of 16 crystals), and five elements' mean surface energies within 21% of measurement; compounds' are untested."}, "notes": ["The surface stress is rough: in our test on one face of a metal, it went from 0.8 to 1.9 N/m with the mesh and the thickness.", "The cut breaks 9.5 Ba–Sn (3.60 to 4.14 Å), 3.2 Ba–Ga (3.36 Å) and 3.2 Sn–Sn (2.93 Å) bonds per nm², for the two new faces together.", "The slab's two sides differ, so its energy and stress are their means, and any pair of numbers is in the order of the terminations.", "The slab is bare and stoichiometric. A learned potential (PET-OMat) chose its cut and starting positions, from which r²SCAN relaxed it, with its middle held. A reconstruction may have been missed, and no other thickness was tried.", "The values leave out spin–orbit coupling."], "values": {"mean_surface_energy_J_per_m2": 0.45, "work_function_eV": [3.58, 3.54], "mean_tensile_surface_stress_averaged_over_directions_N_per_m": 0.9, "outer_atoms_move_out_from_slab_middle_A": [{"Sn": 0.22}, {"Sn": 0.29}]}, "structure": {"cell": {"a": 13.53, "b": 4.649, "c": 8.065, "beta": 126.5}, "sites": [["Ba", "2a", 0, 0, 0], ["Ba", "2a", 0.4919, 0, 0.4991], ["Ga", "2a", 0.192, 0, 0.8651], ["Sn", "2a", 0.2842, 0, 0.6391], ["Sn", "2a", 0.7014, 0, 0.3718], ["Sn", "2a", 0.776, 0, 0.0972]], "relaxed_in": "r²SCAN", "starting_structure": "a calculated one from the Alexandria database", "slab": {"atoms": 12, "thickness_A": 12.9, "surface_cell": {"a": 4.65, "b": 7.16, "gamma": 71.1}}}, "ground_state": {"method": "r²SCAN", "program": "dft", "energy_above_hull_meV_per_atom": 18, "magnetic_order": "none"}, "notes_on_the_results": {"notes": ["Another cut of this face gives 0.49 J/m², as the mean of its two sides."]}, "run_times": {"this_property": ["The learned potential PET-OMat, first guess at the structure, which DFT may not use (6 atoms): 7 s on 4 vCPUs (AMD EPYC).", "The learned potential PET-OMat, screening and relaxations of candidate slabs, 4 runs (at most 112 atoms): from 34 s (1 face) to 2.6 min (14 faces) on 16 vCPUs (AMD EPYC), summing to 5.2 min.", "r²SCAN relaxation in a fixed cell, 6 runs (cell with vacuum): from 30 s (12 atoms, 64 k-points, 5 steps) to 2.6 min (36 atoms, 20 k-points, 6 steps) on 16 vCPUs (Intel Xeon), summing to 6.0 min.", "r²SCAN single point, 10 runs: from 21 s (12 atoms, 144 k-points, cell with vacuum) to 95 s (36 atoms, 42 k-points, cell with vacuum) on 16 vCPUs (Intel Xeon), summing to 9.7 min.", "Together these used 5.6 vCPU-hours.", "These runs were for 6 cuts of its faces together."]}}